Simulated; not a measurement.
{"formula": "PtSbP", "space_group": "P2_1/c", "property": "relaxed structure and formation energy", "method": {"name": "r²SCAN", "program": "dft", "known_error": "On compounds other than oxides and halides in our tests, it missed measured formation enthalpies by 0.06 eV per atom and volumes by 1.6% on average. Its competing phases and elements may have used any of our builds. Put on one zero, their energies agreed within 0.13 meV per atom in nine of ten, but about one magnetic run in fifty ended in another state."}, "notes": ["A learned potential took the relaxation's first steps, and DFT finished it. No distortion of lower symmetry was looked for, except any that an order of spins or orbitals brings, so the crystal may be unstable against one.", "The values with spin–orbit coupling rest on a further run, with no atom moved. All the others leave it out.", "The hull is built from a list of measured and predicted phases of these elements, in the same method. Most of those were relaxed by a learned potential and then loosely by DFT, which in a few left the potential's cell as it was.", "In our tests the cohesive energies of 22 transition metals missed by 0.4 eV per atom on average, and a compound carries its elements' errors in proportion.", "The states at the Fermi level are averaged over about 0.1 eV.", "The formation energy is relative to fcc Pt, rhombohedral Sb and black P (measured enthalpies usually start from red P or else from white P, which lies higher)."], "structure": {"cell": {"a": 6.307, "b": 6.125, "c": 6.3, "beta": 103.03}, "sites": [["Pt", "4e", 0.2271, 0.0187, 0.2416], ["Sb", "4e", 0.3455, 0.6197, 0.154], ["P", "4e", 0.1386, 0.125, 0.8603]], "relaxed_in": "r²SCAN", "before_relaxation": {"source": "a calculated one from the Alexandria database", "space_group": "P2_1/c", "cell": {"a": 6.342, "b": 6.158, "c": 6.331, "beta": 102.53}, "sites": [["Pt", "4e", 0.2263, 0.0196, 0.2415], ["Sb", "4e", 0.3462, 0.6199, 0.154], ["P", "4e", 0.1373, 0.1256, 0.8617]]}}, "values": {"formation_energy_eV_per_atom": -0.558, "energy_above_hull_meV_per_atom": 104, "cohesive_energy_eV_per_atom": 4.43, "band_gap_eV": 0.0, "states_at_fermi_level_per_eV_per_atom": 0.08, "unenhanced_sommerfeld_coefficient_mJ_per_K2_per_mol_of_atoms": 0.19, "density_g_per_cm3": 9.74, "volume_Å3_per_atom": 19.76, "magnetic_order": "none", "formation_energy_with_spin_orbit_eV_per_atom": -0.552, "band_gap_with_spin_orbit_eV": 0.0, "states_at_fermi_level_with_spin_orbit_per_eV_per_atom": 0.07, "dimensions_of_bonding": 3, "is_polar": false, "nearest_neighbours_Å": {"Pt–P": 2.41, "Sb–P": 2.53}, "neighbours": {"Pt": "3 P (1 at 2.41, 1 at 2.42 and 1 at 2.43 Å) and 3 Sb (1 at 2.65, 1 at 2.67 and 1 at 2.70 Å)", "Sb": "1 P at 2.53 Å and 3 Pt (1 at 2.65, 1 at 2.67 and 1 at 2.70 Å) [1 more P at 3.41 Å]", "P": "3 Pt (1 at 2.41, 1 at 2.42 and 1 at 2.43 Å) and 1 Sb at 2.53 Å [PPt₃Sb tetrahedron, angles 99 to 122°]"}, "shortest_distances_of_other_pairs_Å": {"Sb–Sb": 3.38, "Pt–Pt": 3.69}, "lowest_mixture_of_other_formulas": [{"formula": "PtP2", "space_group": "Pa-3", "share_of_atoms": 0.5, "formation_energy_eV_per_atom": -0.794, "structure_is_from": "the Materials Project"}, {"formula": "PtSb2", "space_group": "Pa-3", "share_of_atoms": 0.5, "formation_energy_eV_per_atom": -0.53, "structure_is_from": "the Materials Project"}], "energy_above_that_mixture_meV_per_atom": 104}, "notes_on_the_results": {"notes": ["Through its 3 P, Pt shares an edge with 1 Pt, and corners with 4 Pt (Pt–P–Pt 121 to 122°). That count leaves out Sb.", "Another structure of this formula, one built by analogy with a form of PtBiSb, in space group P2_13, lies 22 meV per atom below the crystal. That structure has a formation energy of −0.580 eV per atom and 19.1 Å³ per atom, and is listed with 12 atoms in its primitive cell. On its own mesh of k-points, that structure's gap is 0.6 eV in r²SCAN (a full calculation, which looks between those k-points, may find it up to 1 eV narrower, or closed).", "No lower state came from starting with parallel spins.", "It has no gap, as the valence and conduction bands overlap, by at least 0.44 eV.", "With spin–orbit coupling it has no gap, as the valence and conduction bands overlap by at least 0.40 eV. Without it there is none, as they overlap by at least 0.44 eV. The two overlaps come from different k-points, so a change in them needn't all be the coupling's."]}, "run_times": {"relaxation_and_ground_state": ["The learned potential PET-MAD, first guess at the structure, which DFT may not use (12 atoms): 9 s on 4 vCPUs (AMD EPYC).", "r²SCAN single point, 2 runs (12 atoms): 17 s (36 k-points, spin-polarised) and 20 s (144 k-points, light settings) on 4 vCPUs (Intel Xeon).", "r²SCAN single point, 3 runs (12 atoms): from 5 s to 12 s (both of those: 144 k-points, spin-polarised, light settings) on 16 vCPUs, summing to 24 s.", "r²SCAN relaxation (12 atoms, 150 k-points, 6 steps): 9 s on 16 vCPUs (AMD EPYC).", "r²SCAN single point with band energies, 3 runs (12 atoms, 200 k-points): from 5 s (bands at 30 k-points) to 29 s (bands at 309 k-points) on 16 vCPUs, summing to 54 s.", "r²SCAN single point with density of states (12 atoms, 90 k-points, 720-point k-mesh for the density of states): 15 s on 16 vCPUs (Intel Xeon).", "r²SCAN+SOC single point with density of states (12 atoms, 90 k-points, 720-point k-mesh for the density of states): 78 s on 16 vCPUs (Intel Xeon).", "r²SCAN+SOC single point with band energies (12 atoms, 90 k-points, bands at 16 k-points): 32 s on 16 vCPUs (Intel Xeon).", "Together these used 60 vCPU-minutes."]}}